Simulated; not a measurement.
{"formula": "Sc2Nb3Ge4", "space_group": "Pnma", "property": "surface energy and work function", "of": {"face": "(1 0 0)", "termination": "2 Sc, with Ge at 0.25 Å beneath it as cut"}, "method": {"name": "r²SCAN on a slab", "program": "dft", "known_error": "In our r²SCAN tests, work functions were 0.2 eV too low on average and up to 0.7 (37 faces of 16 crystals), and five elements' mean surface energies within 21% of measurement; compounds' are untested."}, "notes": ["The surface stress is rough: in our test on one face of a metal, it went from 0.8 to 1.9 N/m with the mesh and the thickness.", "The cut parts a slightly buckled plane of atoms, and a face that ends in the whole plane can have very different values.", "The cut breaks 12.9 Nb–Ge (2.62 to 2.76 Å), 12.9 Sc–Ge (2.76 to 2.99 Å), 6.5 Sc–Sc (3.53 to 3.56 Å), 4.3 Nb–Nb (2.98 Å), 4.3 Sc–Nb (3.37 Å) and 2.2 Ge–Ge (2.74 Å) bonds per nm², for the two new faces together.", "The slab is bare and stoichiometric. A learned potential (PET-OMat) chose its cut and starting positions, from which r²SCAN relaxed it. A reconstruction may have been missed, and no other thickness was tried."], "structure": {"cell": {"a": 6.829, "b": 13.271, "c": 7.006}, "sites": [["Sc", "8d", 0.0066, 0.0947, 0.1772], ["Nb", "4c", 0.1667, 0.25, 0.5111], ["Nb", "8d", 0.157, 0.6261, 0.3282], ["Ge", "4c", 0.0431, 0.25, 0.8884], ["Ge", "4c", 0.3072, 0.25, 0.1469], ["Ge", "8d", 0.1821, 0.0396, 0.5342]], "relaxed_in": "r²SCAN", "starting_structure": "a calculated one from the Materials Project", "slab": {"atoms": 72, "thickness_A": 13.7, "surface_cell": {"a": 7.01, "b": 13.27, "gamma": 90.0}}}, "values": {"surface_energy_J_per_m2": 2.0, "work_function_eV": 3.51, "tensile_surface_stress_averaged_over_directions_N_per_m": 1.3, "outer_atoms_move_out_from_slab_middle_A": {"Sc": -0.25}}, "ground_state": {"method": "r²SCAN", "program": "dft", "energy_above_hull_meV_per_atom": 0, "magnetic_order": "none"}, "notes_on_the_results": {"notes": ["Another cut of this face gives 1.99 J/m²."]}, "run_times": {"this_property": ["The learned potential PET-OMat, first guess at the structure, which DFT may not use (36 atoms): 13 s on 4 vCPUs (AMD EPYC).", "The learned potential PET-OMat, screening and relaxations of candidate slabs, 4 runs (at most 112 atoms): from 48 s (1 face) to 4.0 min (12 faces) on 16 vCPUs, summing to 7.0 min.", "r²SCAN relaxation in a fixed cell, 4 runs (cell with vacuum): from 46 s (36 atoms, 36 k-points, 5 steps) to 1.9 min (72 atoms, 18 k-points, 6 steps) on 16 vCPUs, summing to 5.8 min.", "r²SCAN single point, 7 runs: from 38 s (36 atoms, 64 k-points, cell with vacuum) to 2.0 min (72 atoms, 40 k-points, cell with vacuum) on 16 vCPUs (AMD EPYC), summing to 8.4 min.", "Together these used 5.7 vCPU-hours.", "These runs were for 4 cuts of its faces together."]}}